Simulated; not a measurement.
{"formula": "CeRh2O5", "space_group": "Pnma", "property": "relaxed structure and formation energy", "method": {"name": "r²SCAN", "program": "dft", "known_error": "On oxides and halides in our tests, it missed measured formation enthalpies by 0.07 eV per atom and volumes by 1% on average. Its competing phases and elements may have used any of our builds. Put on one zero, their energies agreed within 0.13 meV per atom in nine of ten, but about one magnetic run in fifty ended in another state."}, "notes": ["A learned potential took the relaxation's first steps, and DFT finished it. No distortion of lower symmetry was looked for, except any that an order of spins or orbitals brings, so the crystal may be unstable against one.", "The hull is built from a list of measured and predicted phases of these elements, in the same method. Most of those were relaxed by a learned potential and then loosely by DFT, which in a few left the potential's cell as it was.", "In our tests the cohesive energies of 22 transition metals missed by 0.4 eV per atom on average, and a compound carries its elements' errors in proportion.", "A label such as O1 counts that element's sites, in the structure's order.", "The formation energy is relative to fcc Ce, fcc Rh and O₂ molecules.", "Our list of phases has no other structure of this formula, so none was compared."], "caution": "Some of these results are doubtful; see the notes after them.", "values": {"formation_energy_eV_per_atom": -1.959, "energy_above_hull_meV_per_atom": 0, "cohesive_energy_eV_per_atom": 5.59, "band_gap_eV": 0.78, "gap_is_direct": true, "least_direct_gap_eV": 0.78, "density_g_per_cm3": 7.78, "volume_Å3_per_atom": 11.36, "magnetic_order": "none", "dimensions_of_bonding": 3, "is_polar": false, "nearest_neighbours_Å": {"Rh–O": 2.0, "Ce–O": 2.2}, "neighbours": {"Ce": "8 O (7 at 2.20 to 2.44 and 1 at 2.97 Å) [3 more O at 3.30 to 3.34 Å]", "Rh": "6 O at 2.00 to 2.09 Å [RhO₆ octahedron, angles 81 to 98°]", "O1": "2 Rh at 2.09 Å and 2 Ce at 2.20 and 2.97 Å", "O2": "2 Rh at 2.00 and 2.01 Å (99° apart) and 2 Ce at 2.28 and 2.44 Å", "O3": "3 Rh (1 at 2.03, 1 at 2.04 and 1 at 2.06 Å) and 1 Ce at 2.41 Å"}, "shortest_distances_of_other_pairs_Å": {"Rh–Rh": 3.06, "Ce–Rh": 3.24, "Ce–Ce": 3.63}, "lowest_mixture_of_other_formulas": [{"formula": "Rh2O3", "space_group": "Pbcn", "share_of_atoms": 0.625, "formation_energy_eV_per_atom": -0.894, "structure_is_from": "the Materials Project"}, {"formula": "CeO2", "space_group": "Fm-3m", "share_of_atoms": 0.375, "formation_energy_eV_per_atom": -3.718, "structure_is_from": "the Materials Project"}], "energy_above_that_mixture_meV_per_atom": -7}, "structure": {"cell": {"a": 7.203, "b": 9.83, "c": 5.133}, "sites": [["Ce", "4c", 0.2367, 0.25, 0.2021], ["Rh", "8d", 0.0827, 0.5588, 0.2499], ["O", "4c", 0.3777, 0.25, 0.5829], ["O", "8d", 0.0167, 0.122, 0.4052], ["O", "8d", 0.1663, 0.0554, 0.9336]], "relaxed_in": "r²SCAN", "before_relaxation": {"source": "a calculated one from the Materials Project", "space_group": "Pnma", "cell": {"a": 7.203, "b": 9.83, "c": 5.14}, "sites": [["Ce", "4c", 0.236, 0.25, 0.2013], ["Rh", "8d", 0.0828, 0.5589, 0.2497], ["O", "4c", 0.3779, 0.25, 0.5818], ["O", "8d", 0.0165, 0.122, 0.4054], ["O", "8d", 0.1664, 0.0555, 0.9335]]}}, "notes_on_the_results": {"notes": ["Through its 8 O, Ce shares faces with 2 Ce, edges with 6 Rh, and corners with 6 Rh. Through its 6 O, Rh shares edges with 3 Ce and 2 Rh, and corners with 3 Ce and 5 Rh (Rh–O–Rh 125 to 129°).", "The relaxed crystal is itself among the listed phases, one from the Materials Project, and the Materials Project or the COD lists a sample in its space group.", "No moments survive from a start with parallel spins.", "The band gap is direct, at a point near k = (0, 0.25, 0.12). The conduction bands are as low at Γ, to within 0.01 eV. Here k is in the reciprocal axes of the conventional cell.", "In our tests on compounds of Rh, Ir, Pd, Pt or Au with oxygen or a halogen, so narrow a gap in r²SCAN was typically 45 to 65% narrower than HSE06's, which may itself be too wide."]}, "run_times": {"relaxation_and_ground_state": ["The learned potential PET-MAD, first guess at the structure, which DFT may not use (32 atoms): 9 s on 4 vCPUs (AMD EPYC).", "r²SCAN single point, 3 runs (32 atoms): from 13 s (36 k-points, spin-polarised) to 17 s (128 k-points) on 16 vCPUs (AMD EPYC), summing to 46 s.", "r²SCAN relaxation (32 atoms, 48 k-points, 6 steps): 17 s on 16 vCPUs (AMD EPYC).", "r²SCAN single point with band energies, 2 runs (32 atoms, 72 k-points): 11 s (bands at 15 k-points) and 22 s (bands at 88 k-points) on 16 vCPUs (AMD EPYC).", "Together these used 26 vCPU-minutes."]}}